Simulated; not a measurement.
{"formula": "Fe3Ni8", "space_group": "C2/m", "property": "magnetic ground state among collinear orders", "method": {"name": "r²SCAN", "program": "dft", "known_error": "On metals of V to Ni other than oxides and halides in our tests, it told rightly whether a magnet has a net moment or is an antiferromagnet in 82 of 96, made strong magnets' net moments 14% too large on average, and gave moments to 13 of 22 that have no magnetic order. Its competing phases and elements may have used one too. Put on one zero, their energies agreed within 0.13 meV per atom in nine of ten, but about one magnetic run in fifty ended in another state."}, "notes": ["The moments are spins alone, and a site's is that within a sphere whose radius is about 0.4 of its atom's shortest bond.", "A label such as Fe1 counts that element's sites, in the structure's order.", "Moments that are too large can reverse the polarisation's sign, as they do in iron.", "r²SCAN puts the magnetic metals Cr, Fe and Co too low in energy beside many of their compounds, so one that has been made can seem unstable, most of all where that element is among its competing phases.", "In our tests r²SCAN made most magnetic metals' net moments too large, a few by over half. A weak moment can be several times too large, and even a large one may not be real."], "caution": "Some of these results are doubtful; see the notes after them.", "values": {"magnetic_order": "ferromagnetic", "kind_of_order_is_decided_in_this_method": true, "net_moment_μB_per_formula_unit": 14.42, "magnetisation_T": 1.41, "site_moments_μB": {"Fe1": 3.12, "Fe2": 3.08, "Ni1": 0.73, "Ni2": 0.76, "Ni3": 0.73, "Ni4": 0.79}, "spin_polarisation_at_fermi_level_percent": -66, "list_of_orders": [{"order": "parallel spins", "energy_meV_per_magnetic_atom": 0}, {"order": "spins opposed in all of the Fe2–Fe2 pairs at 2.56 Å, none of the Fe1–Fe2 pairs at 3.52 Å and none at 4.28 Å", "energy_meV_per_magnetic_atom": 40}, {"order": "spins opposed in none of the Fe2–Fe2 pairs at 2.56 Å, half of the Fe1–Fe2 pairs at 3.52 Å and none at 4.28 Å", "energy_meV_per_magnetic_atom": 49}]}, "structure": {"cell": {"a": 7.883, "b": 3.489, "c": 9.021, "beta": 105.44}, "sites": [["Fe", "2a", 0, 0, 0], ["Fe", "4i", 0.0934, 0, 0.6394], ["Ni", "4i", 0.1828, 0, 0.2709], ["Ni", "4i", 0.273, 0, 0.9098], ["Ni", "4i", 0.3654, 0, 0.5484], ["Ni", "4i", 0.4553, 0, 0.1827]], "relaxed_in": "r²SCAN", "starting_structure": "a calculated one from the Alexandria database"}, "ground_state": {"method": "r²SCAN", "program": "dft", "energy_above_hull_meV_per_atom": 33}, "notes_on_the_results": {"notes": ["By their coarse meshes of k-points, the list's energies can be several meV off.", "The polarisation is averaged over about 0.1 eV, and is negative since it favours the minority spin.", "This is the lowest state found from 16 collinear starts. The list's distances and energies, per Fe or Ni atom, are from rougher runs with fewer k-points, on the structure relaxed from parallel spins. With the two compared states relaxed and with the full k-points, the best other state lies 39 meV per Fe or Ni atom higher. The list leaves out further states, from +79 up."]}}